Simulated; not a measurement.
{"step": "Si–H → bare Si + H in a nearby bond", "site": "a dangling bond on Si, backed by three Si (a centre of the Pb family)", "place": "0.9 Å into the Si from interface 1, Si(001) under Si₄O₅N₂", "stack": "Si₄O₅N₂ on Si(001)", "series": ["H that leaves one passivated site, to end in a nearby bond (at H119, a dangling bond on Si, backed by three Si (a centre of the Pb family)) in a stack of Si₄O₅N₂ on Si(001), by the charge", "the step X–H → bare X + H in a nearby bond (X is the site's own atom), at the dangling bonds in a stack of Si₄O₅N₂ on Si(001)"], "model": "The clean cell has 236 atoms and is 11.5 × 11.5 Å in the plane. It repeats 18 Å of Si and 11 Å of amorphous Si₄O₅N₂, with no vacuum. In the plane the Si has r²SCAN's lattice constant (a = 5.444 Å). The film is one small, fully bonded network of about 2.4 g/cm³, which stands in for the glass. The channel's atoms with one, two and three bonds to O or N number 4, 4 and 1 at interface 1, and 4, 5 and 3 at interface 2. The cell is one of 48 networks that were annealed by switching bonds under a model of springs, with six H atoms on chosen sorts of site. The learned potential PET-MAD relaxed the lowest, and r²SCAN chose among eight for a low energy, a clean gap, a small field in the channel and a usual density. The cell was aged until 47 anneals and pushes with PET-MAD proposed nothing that r²SCAN put 0.01 eV lower. r²SCAN then relaxed its atoms and its period. A real interface has many local structures, and this is only one.", "method": "Plane-wave PAW DFT in our DFT code, with waves that fade out about a cutoff of 510 eV and end at 561, the one k-point (¼, ¼, ¼) and 0.01 eV of Gaussian smearing. A model of springs sketched routes for this step, with its possible partners and the sides from which they meet. A learned potential followed those, and proposed 4 routes. The meta-GGA r²SCAN took a single point at each one's top, and relaxed the ends of each, with all atoms free in a fixed lattice. It ran a climbing-image nudged elastic band of five inner images on 3 of them, and the one with about the lowest top is given, with a preference for the named bonds and for low ends. The screened hybrid HSE06 then relaxed that route's ends and band again. The values in the double range-separated hybrid HISS are single points on HSE06's structures. The values in the GGA RPBE are single points on r²SCAN's structures. The periodic images of each stage's fitted dipole are removed by this study's own model of layered dielectrics. Every functional's start, top and end were solved with a search for lower electronic states. This is one step at one site of one model, and another mechanism can be lower. The energies have no vibrations, tunnelling or temperature.", "known_errors": "Against 10 measured activation energies of H₂'s reaction with dangling bonds and of the H's loss, with zero-point terms, HSE06 was 0.35 eV off on average (16% of their size). That missed our marks, but beat predicting no change between like cases. The others' mean misses were: HISS 0.36 eV (17%), r²SCAN 0.39 eV (18%). At the Si and Ge of a channel, its barriers counted from H₂ in the gas were on average 0.33 eV too low (21%), and its energies to free an H atom 0.48 eV too high (18%). Some of the measured barriers count from H₂ dissolved in the oxide, which could move that first error by 0.1 eV (6%) either way. Those are all in Si, SiGe, SiC or SiO₂, and no other material's, passivant's or step's energy was checked. In 162 cases drawn at random, a wider search from another seed found a top over 0.1 eV lower in r²SCAN for 11, by up to 1.05 eV (65% of its barrier). In 124 cases, VASP's r²SCAN barrier on the same structures differed by 0.01 eV on average (0.9%).", "conventions": "The reaction energy is the end's less the start's. Each is this route's own local minimum, with the reactants or the products side by side, and their lowest form can lie well under it. Atoms keep their numbers in the clean stack, but for added ones and the site's own H, which follow those, and z runs across the layers. Each near atom is given in one periodic image, so a bond may cross the cell's edge. An IAO charge is an atom's charge in our DFT code's intrinsic atomic orbitals.", "bonds_in_HSE06": {"broken": ["Si93–Si103", "Si112–H237"], "formed": ["Si93–H237", "Si103–H237"]}, "barrier_eV": {"HSE06": 2.55, "HISS": 2.76, "r²SCAN": 2.44, "RPBE": 2.34}, "reverse_barrier_eV": {"HSE06": 0.55, "HISS": 0.61, "r²SCAN": 0.53, "RPBE": 0.47}, "reaction_energy_eV": {"HSE06": 2.01, "HISS": 2.15, "r²SCAN": 1.91, "RPBE": 1.87}, "agreement_of_the_functionals": {"spread_of_the_barrier": "0.42 eV, or 16% of HSE06's barrier", "all_give_the_reaction_energy_one_sign": true}, "paths": {"HSE06": {"distance_along_it_angstrom": [0.0, 0.7, 1.64, 2.45, 3.33, 4.09, 4.91], "uncorrected_energy_eV": [0.0, 0.29, 1.45, 2.55, 2.24, 2.12, 2.01], "lengths_angstrom": {"Si93–Si103": [2.38, 2.4, 2.45, 2.79, 3.23, 3.25, 3.08], "Si93–H237": [3.21, 2.8, 2.35, 1.79, 1.57, 1.55, 1.58], "Si103–H237": [2.97, 2.55, 1.79, 1.58, 1.67, 1.77, 1.7], "Si112–H237": [1.5, 1.49, 1.62, 2.44, 3.08, 3.2, 3.14]}}, "r²SCAN": {"distance_along_it_angstrom": [0.0, 0.72, 1.61, 2.42, 3.12, 3.88, 4.65], "uncorrected_energy_eV": [0.0, 0.3, 1.39, 2.44, 2.16, 2.0, 1.91], "lengths_angstrom": {"Si93–Si103": [2.38, 2.41, 2.46, 2.82, 3.2, 3.26, 3.14], "Si93–H237": [3.23, 2.78, 2.33, 1.78, 1.59, 1.56, 1.58], "Si103–H237": [2.97, 2.53, 1.79, 1.58, 1.66, 1.74, 1.72], "Si112–H237": [1.5, 1.49, 1.61, 2.43, 2.96, 3.17, 3.12]}}}, "hydrogen's_vibrations_in_r²SCAN": {"moving_atoms_with_all_others_held": ["H237"], "harmonic_modes_per_cm": {"start": [597, 690, 2100], "top": ["341i", 545, 1694], "end": [509, 823, 1735]}, "zero_point_energy_to_add_eV": {"barrier": {"H": -0.071, "D": -0.05}, "reverse_barrier": {"H": -0.051, "D": -0.036}, "reaction_energy": {"H": -0.02, "D": -0.014}}}, "rates": {"about": "Estimates as (kT/h) exp(−barrier/kT), with any zero-point term above, and with no entropy or tunnelling. They are for atoms that already lie as at that end, so the supply of a reactant isn't in them. A barrier under 0.15 eV has none, nor has a path with no top between its ends, or an end that is held or that lies over a dip. The isotope ratio is from the harmonic partition functions of the modes above. An error of 0.1 eV is a factor of 18 at 125 °C, and of 6 at 400 °C.", "forward at 125 °C": {"log10_per_second": {"HSE06": -18.5, "HISS": -21.1, "r²SCAN": -17.1, "RPBE": -15.8}, "spread_in_decades": 5.3, "rate_over_that_with_D_for_every_moving_H": 2.0}, "forward at 400 °C": {"log10_per_second": {"HSE06": -5.4, "HISS": -7.0, "r²SCAN": -4.6, "RPBE": -3.8}, "spread_in_decades": 3.2, "rate_over_that_with_D_for_every_moving_H": 1.7}, "reverse at 125 °C": {"log10_per_second": {"HSE06": 6.6, "HISS": 5.8, "r²SCAN": 6.9, "RPBE": 7.6}, "spread_in_decades": 1.8, "rate_over_that_with_D_for_every_moving_H": 1.7}, "reverse at 400 °C": {"log10_per_second": {"HSE06": 9.4, "HISS": 9.0, "r²SCAN": 9.6, "RPBE": 10.0}, "spread_in_decades": 1.0, "rate_over_that_with_D_for_every_moving_H": 1.5}}, "electrons_in_HSE06": {"gap of Si, eV": 1.13, "start": {"iao_charges": {"H237": -0.1, "Si112": -0.01, "Si93": 0.01, "Si103": -0.1}}, "top": {"iao_charges": {"H237": 0.02, "Si112": -0.35, "Si93": 0.03, "Si103": 0.07}, "localised orbitals over the valence edge of Si": [{"eV": 0.21, "spin": "both", "filling": 1.0, "largest_shares": {"Si112": 0.39, "Si93": 0.06, "H237": 0.06}}]}, "end": {"iao_charges": {"H237": -0.12, "Si112": -0.38, "Si93": 0.2, "Si103": 0.1}, "localised orbitals over the valence edge of Si": [{"eV": -0.02, "spin": "both", "filling": 1.0, "largest_shares": {"Si112": 0.41, "Si103": 0.09}}, {"eV": 1.68, "spin": "both", "filling": 0.0, "largest_shares": {"Si93": 0.09, "Si103": 0.08, "H237": 0.05, "Si73": 0.03}}]}}, "ends_in_HSE06": {"start": [{"atom": "H237", "bonds_angstrom": {"Si112": 1.5}}, {"atom": "Si112", "bonds_angstrom": {"H237": 1.5, "Si103": 2.318, "Si104": 2.341, "Si118": 2.35}, "bond_angles_degrees": [96.0, 97.5, 99.8, 114.5, 117.7, 122.4]}, {"atom": "Si93", "bonds_angstrom": {"Si100": 2.361, "Si90": 2.369, "Si85": 2.373, "Si103": 2.377}, "bond_angles_degrees": [107.4, 108.6, 108.7, 110.5, 110.6, 110.9]}, {"atom": "Si103", "bonds_angstrom": {"Si112": 2.318, "Si91": 2.362, "Si93": 2.377, "Si117": 2.379}, "bond_angles_degrees": [98.7, 102.0, 108.3, 109.8, 116.4, 119.5]}], "end": [{"atom": "H237", "bonds_angstrom": {"Si93": 1.584, "Si103": 1.695}, "bond_angles_degrees": [140.0]}, {"atom": "Si112", "bonds_angstrom": {"Si103": 2.245, "Si104": 2.327, "Si118": 2.337}, "bond_angles_degrees": [108.5, 110.7, 115.1]}, {"atom": "Si93", "bonds_angstrom": {"H237": 1.584, "Si100": 2.328, "Si90": 2.355, "Si85": 2.36}, "bond_angles_degrees": [89.4, 108.8, 112.0, 113.1, 114.2, 116.1]}, {"atom": "Si103", "bonds_angstrom": {"H237": 1.695, "Si112": 2.245, "Si91": 2.367, "Si117": 2.388}, "bond_angles_degrees": [86.8, 91.1, 105.0, 107.0, 121.7, 129.8]}]}, "near_atoms_in_HSE06_angstrom": {"start": {"H237": [1.07, 0.84, 1.37], "Si103": [-0.85, -1.08, 0.17], "Si93": [-0.85, 0.86, -1.2], "Si112": [1.08, -0.66, 1.38], "Si100": [-0.93, 2.77, 0.19], "Si85": [1.08, 0.9, -2.58], "Si104": [3.07, -0.95, 0.17], "Si117": [-2.53, -0.89, 1.84], "Si91": [-0.82, -2.98, -1.24], "Si97": [3.01, 0.96, -1.21], "O213": [-1.98, 0.26, 2.9], "Si90": [-2.77, 0.91, -2.58], "Si109": [1.04, 3.52, 1.42], "Si118": [1.18, -0.9, 3.72], "Si105": [2.95, 2.96, 0.1], "O222": [1.31, 2.86, 2.91], "N134": [0.38, 0.64, 4.3], "O187": [-2.75, -2.17, 2.81], "Si108": [-4.6, -0.86, 0.42], "Si88": [-2.76, -2.91, -2.56], "Si92": [-0.88, 4.59, -1.39], "Si81": [-2.76, -1.01, -3.95], "Si99": [-4.73, 0.87, -1.26], "N139": [2.89, -0.95, 3.97], "Si180": [1.25, 2.19, 4.38], "N129": [0.53, -2.41, 4.4]}, "top, those over 0.1 Å from the start": {"H237": [0.0, 0.0, 0.0], "Si103": [-0.8, -1.33, 0.32], "Si93": [-0.82, 0.98, -1.25], "Si112": [1.17, -1.58, 1.45]}, "end, those over 0.1 Å from the start": {"H237": [-1.25, -0.3, -0.69], "Si103": [-0.67, -1.39, 0.47], "Si93": [-0.85, 1.08, -1.37], "Si112": [1.12, -0.39, 1.37], "Si90": [-2.81, 0.97, -2.67], "O187": [-2.85, -2.17, 2.88]}}, "other_routes_in_r²SCAN": ["Its top lies 0.05 eV over the given one's.", "Its top lies 0.05 eV over the given one's."], "run_times": ["r²SCAN relaxation in our DFT code (236 atoms): 60 s on 16 vCPUs (AMD EPYC).", "r²SCAN single point with a search for lower states in our DFT code, 5 runs (236 atoms): 93 to 244 s each on 16 vCPUs (AMD EPYC, Intel Xeon).", "sketches of the reaction's routes from a model of springs: 3 s on 2 vCPUs (AMD EPYC).", "searches for saddles and their ends with a learned potential, and not DFT (236 atoms): 43 s on one shared H100.", "r²SCAN single point in our DFT code, 4 runs (236 atoms): 26 to 93 s each on 16 vCPUs (AMD EPYC, Intel Xeon).", "r²SCAN relaxation of a reaction's end in our DFT code, 8 runs (236 atoms): 38 to 95 s each on 16 vCPUs (AMD EPYC, Intel Xeon).", "r²SCAN elastic band in our DFT code, 3 runs (236 atoms): 401 to 1,336 s each on 16 vCPUs (AMD EPYC, Intel Xeon).", "HSE06 relaxation in our DFT code (236 atoms): 245 s on 16 vCPUs (AMD EPYC).", "HSE06 single point with a search for lower states in our DFT code, 5 runs (236 atoms): 29 to 36 s each on one H200.", "HSE06 relaxation of a reaction's end in our DFT code, 2 runs (236 atoms): 11 to 13 s each on one H200.", "HSE06 elastic band in our DFT code (236 atoms): 81 s on one H200.", "HISS single point with a search for lower states in our DFT code, 5 runs (236 atoms): 42 to 58 s each on one H200.", "RPBE single point with a search for lower states in our DFT code, 5 runs (236 atoms): 64 to 105 s each on 16 vCPUs (AMD EPYC, Intel Xeon).", "r²SCAN displacements of hydrogen in our DFT code, 3 runs (236 atoms): 163 to 249 s each on 16 vCPUs (Intel Xeon)."]}